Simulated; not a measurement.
{"formula": "Rh4Sb3As", "space_group": "Pm", "property": "optical response and colour of a metal", "method": {"name": "r²SCAN", "program": "dft", "known_error": "In our tests on 21 metals, its reflectance near 633 nm missed the measured one by 4 percentage points in the median, but by 19 to 28 in copper, TiN and AuAl₂, and in an earlier test by 38 in VN."}, "notes": ["The spectrum is that of independent particles, without local fields or spin–orbit coupling. The free electrons' damping isn't calculated, but taken as 0.1 eV. The transitions between bands are smeared by 0.1 eV, and their lifetimes, which would smooth peaks and dips, are left out.", "A reflectance is a flat surface's at normal incidence, and the colour is that of its mirror reflection in daylight. They and ε are means over polarisations. The film is free-standing and has that mean ε, and the sunlight is AM1.5G. The sphere is far smaller than the wavelength, and a value for a range is a mean over photon energy.", "The lowest plasmon is taken as the first energy at which ε₁ rises through zero with an ε₂ under 2, or under 5 if that zero is sharp. The strongest peak of energy loss can lie far higher. Over 8 eV ε₁ often grazes zero, so the plasmon can be many eV wide, and another zero could have counted. Its energy hasn't been tested against measurement."], "values": {"unscreened_plasma_energy_of_free_electrons_eV": 3.12, "least_unscreened_plasma_energy_over_polarisations_eV": 2.8, "polarisation_of_plasmon_and_onset": "in the direction in which the crystal conducts best", "lowest_plasmon_eV": 19.55, "interband_onset_eV": null, "reflectance_percent": {"450 nm": 46, "550 nm": 50, "633 nm": 52, "650 nm": 51}, "permittivity_at_633_nm": {"ε1": 7.3, "ε2": 21}, "interband_ε2": {"0.5 eV": 42, "0.75 eV": 31, "1 eV": 20, "1.25 eV": 19, "1.5 eV": 19, "2 eV": 21, "3 eV": 14, "5 eV": 14}, "colour_CIELAB": {"L*": 76, "a*": 0, "b*": 5, "C*": 5}, "sunlight_absorbed_by_an_opaque_piece_percent": 49, "daylight_through_a_10_nm_film_percent": 24, "width_of_hyperbolic_range_eV": 0.0, "absorption_of_a_small_sphere_in_water_um2_per_um3": {"400 to 700 nm": 13, "700 to 1350 nm": 5.0}, "mean_interband_ε2_from_800_to_2500_nm": 25}, "structure": {"cell": {"a": 5.928, "b": 3.809, "c": 6.346, "beta": 90.3}, "sites": [["Rh", "1a", 0, 0, 0], ["Rh", "1a", 0.4801, 0, 0.0979], ["Rh", "1b", 0.0003, 0.5, 0.5956], ["Rh", "1b", 0.4896, 0.5, 0.4739], ["Sb", "1a", 0.3004, 0, 0.7017], ["Sb", "1a", 0.7996, 0, 0.3786], ["Sb", "1b", 0.6977, 0.5, 0.8864], ["As", "1b", 0.1968, 0.5, 0.2038]], "relaxed_in": "r²SCAN", "starting_structure": "a calculated one from the Open Quantum Materials Database"}, "ground_state": {"method": "r²SCAN", "program": "dft", "energy_above_hull_meV_per_atom": 27, "magnetic_order": "none"}, "notes_on_the_results": {"notes": ["The free electrons' plasma energy is 3.12 eV (3.5 along b, 3.0 nearly perpendicular to the ab plane and 2.8 at 6° from a). The plasmon is given for light polarised in the direction in which the crystal conducts best. That polarisation's ε₁ first rises through zero at 1.04 eV, but with an ε₂ of 23 that is too damped to count as a plasmon. The lowest zero that is sharp, or has little loss, is the plasmon at 19.55 eV.", "For light polarised in the direction in which the crystal conducts best, the ε₂ of the transitions between bands is already over 1 at 0.3 eV, the lowest energy that is looked at, so no onset is given. A clear window, in which it stays under 1 just above the plasmon, is looked for only where the plasmon lies under 5 eV.", "At 633 nm, by axis, ε is −0.73 + 23i along b, 8.5 + 25i nearly perpendicular to the ab plane and 14 + 16i at 10° from a. Depending on the polarisation, the reflectance runs from 45 to 56%, a contrast of 11 points.", "The absorption of a small sphere of it in water has no strong, clear peak between 0.5 and 5 eV, but rises to 37 μm² per μm³ by 5 eV. The sphere's plasmon needs ε₁ near −3.5 and a small ε₂.", "From 0.38 eV to 1.04 eV, ε₁ is negative for one polarisation and positive for another, and that is the widest of several such stretches. But to count as hyperbolic it has to be larger in size than ε₂ in both, and no such range is 0.05 eV wide. Within that stretch it comes nearest at 0.89 eV, where ε is −11 + 28i along b and 6.9 + 19i at 37° from c."]}, "run_times": {"this_property": ["r²SCAN single point with independent-particle optics (8 atoms, 400 k-points, 200-point k-mesh for the optics, 128 bands, k·p interpolation between the k-points): 2.4 min on 4 vCPUs (AMD EPYC)."]}}